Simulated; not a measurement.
{"formula": "Ba2Mg6PdGa", "space_group": "R-3m", "property": "optical response and colour of a metal", "method": {"name": "r²SCAN", "program": "dft", "known_error": "In our tests on 21 metals, its reflectance near 633 nm missed the measured one by 4 percentage points in the median, but by 19 to 28 in copper, TiN and AuAl₂, and in an earlier test by 38 in VN."}, "notes": ["The spectrum is that of independent particles, without local fields or spin–orbit coupling. The free electrons' damping isn't calculated, but taken as 0.1 eV. The transitions between bands are smeared by 0.1 eV, and their lifetimes, which would smooth peaks and dips, are left out.", "A reflectance is a flat surface's at normal incidence, and the colour is that of its mirror reflection in daylight. They and ε are means over polarisations. The film is free-standing and has that mean ε, and the sunlight is AM1.5G. The sphere is far smaller than the wavelength, and a value for a range is a mean over photon energy.", "The lowest plasmon is taken as the first energy at which ε₁ rises through zero with an ε₂ under 2, or under 5 if that zero is sharp. The strongest peak of energy loss can lie far higher. Over 8 eV ε₁ often grazes zero, so the plasmon can be many eV wide, and another zero could have counted. Its energy hasn't been tested against measurement."], "values": {"unscreened_plasma_energy_of_free_electrons_eV": 2.58, "least_unscreened_plasma_energy_over_polarisations_eV": 2.31, "polarisation_of_plasmon_and_onset": "across c", "lowest_plasmon_eV": 9.47, "interband_onset_eV": null, "reflectance_percent": {"450 nm": 60, "550 nm": 65, "633 nm": 62, "650 nm": 61}, "permittivity_at_633_nm": {"ε1": -6.7, "ε2": 21}, "interband_ε2": {"0.5 eV": 55, "0.75 eV": 39, "1 eV": 36, "1.25 eV": 31, "1.5 eV": 26, "2 eV": 21, "3 eV": 7.9, "5 eV": 2.6}, "plasmonic_quality_−ε1/ε2_at_633_nm": 0.32, "colour_CIELAB": {"L*": 83, "a*": -1, "b*": 3, "C*": 3}, "sunlight_absorbed_by_an_opaque_piece_percent": 39, "daylight_through_a_10_nm_film_percent": 25, "width_of_hyperbolic_range_eV": 0.0, "absorption_of_a_small_sphere_in_water_um2_per_um3": {"400 to 700 nm": 20, "700 to 1350 nm": 5.1}, "mean_interband_ε2_from_800_to_2500_nm": 36}, "structure": {"cell": {"a": 7.15, "c": 19.133}, "sites": [["Ba", "6c", 0, 0, 0.2133], ["Mg", "18h", 0.1458, 0.8542, 0.6107], ["Pd", "3a", 0, 0, 0], ["Ga", "3b", 0, 0, 0.5]], "relaxed_in": "r²SCAN", "starting_structure": "a calculated one from the Alexandria database"}, "ground_state": {"method": "r²SCAN", "program": "dft", "energy_above_hull_meV_per_atom": 44, "magnetic_order": "none"}, "notes_on_the_results": {"notes": ["The free electrons' plasma energy is 2.58 eV (2.7 across c and 2.3 along c). The plasmon is given for light polarised across c, where the crystal conducts best. That polarisation's ε₁ first rises through zero at 0.41 eV, but with an ε₂ of 63 that is too damped to count as a plasmon. The lowest zero that is sharp, or has little loss, is the plasmon at 9.47 eV.", "For light polarised across c, the ε₂ of the transitions between bands is already over 1 at 0.3 eV, the lowest energy that is looked at, so no onset is given. A clear window, in which it stays under 1 just above the plasmon, is looked for only where the plasmon lies under 5 eV.", "At 633 nm, depending on the polarisation, it reflects 60% across c and 64% along c, a contrast of 4 points.", "The absorption of a small sphere of it in water has no strong, clear peak between 0.5 and 5 eV, but rises to 199 μm² per μm³ by 5 eV. The sphere's plasmon needs ε₁ near −3.5 and a small ε₂.", "From 0.61 eV to 0.80 eV, ε₁ is negative for one polarisation and positive for another, and that is the widest of several such stretches. But to count as hyperbolic it has to be larger in size than ε₂ in both, and no such range is 0.05 eV wide. Within that stretch it comes nearest at 0.72 eV, where ε is −2.8 + 44i across c and 4.3 + 41i along c."]}, "run_times": {"this_property": ["r²SCAN single point with independent-particle optics (10 atoms, 6×6×6 k-mesh, 149 bands, k·p interpolation between the k-points): 95 s on 4 vCPUs (AMD EPYC)."]}}